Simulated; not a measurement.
{"formula": "NaInTe2", "space_group": "I4/mcm", "property": "electric field gradients and quadrupole couplings", "method": {"name": "r²SCAN+rVV10", "program": "dft", "known_error": "In our tests on 74 crystals, 83 quadrupole couplings of various elements lay typically 10% from the measured ones, and within 25% four times in five, though small ones can be far off."}, "notes": ["The gradients are for atoms at rest. Vzz is the tensor's principal value of largest size. A coupling is the size of eQVzz/h, for the isotope's tabulated quadrupole moment Q (Stone, IAEA, INDC(NDS)-0833, 2021).", "Spin–orbit coupling is left out, which can move the gradients at and beside In and Te. In our tests it moved some heavy elements' by next to nothing, and Bi's in Bi₂Se₃ by over half.", "The remaining notes are on the crystal's structure and ground state.", "Without spin–orbit coupling, a narrow gap in r²SCAN+rVV10 of a compound of Sb, Te, Hg or Tl can be too wide as well as too narrow."], "caution": "The crystal's structure or ground state is in some doubt; see the notes after the results.", "values": {"sites": {"Na": {"Vzz_1e21_V_per_m2": 0.167, "asymmetry": 0.0, "isotope": "23Na", "quadrupole_coupling_size_MHz": 0.421, "highest_NQR_line_MHz": 0.211}, "In": {"Vzz_1e21_V_per_m2": -1.91, "asymmetry": 0.0, "Vzz_axis": "along c", "isotope": "115In", "quadrupole_coupling_size_MHz": 35.7, "highest_NQR_line_MHz": 5.96}, "Te": {"Vzz_1e21_V_per_m2": -34.4, "asymmetry": 0.3}}}, "structure": {"cell": {"a": 8.279, "c": 7.198}, "sites": [["Na", "4a", 0, 0, 0.25], ["In", "4b", 0, 0.5, 0.25], ["Te", "8h", 0.1855, 0.6855, 0]], "relaxed_in": "r²SCAN+rVV10", "starting_structure": "a measured one from the Crystallography Open Database"}, "ground_state": {"method": "r²SCAN+rVV10", "program": "dft", "energy_above_hull_meV_per_atom": 0, "magnetic_order": "none"}, "notes_on_the_results": {"notes": ["By Löwdin's projections, In's p orbital along the axis of Vzz holds 0.56 electrons, and the two across it 0.60 each on average. These counts move charge from anions to cations, so they compare only between sites with like neighbours, and to about 0.03 electron. In our tests an imbalance of under 0.2 electron followed the gradient poorly.", "The remaining notes are on the crystal's structure and ground state.", "Only estimates put some other structures of this formula higher, so one may still be lower. They rest partly on a stored DFT result in the DFT code's r²SCAN, shifted by a fit to the scale of the DFT code's r²SCAN+rVV10, and partly on a structure that a learned potential relaxed, and DFT didn't."]}, "run_times": {"this_property": ["r²SCAN+rVV10 single point with electric field gradients (8 atoms, 192 k-points): 16 s on 4 vCPUs (AMD EPYC).", "r²SCAN+rVV10 single point (8 atoms, 192 k-points): 21 s on 4 vCPUs (AMD EPYC).", "Together these used 2.5 vCPU-minutes."]}}